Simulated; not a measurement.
{"fragment": "CHCCHCHCC", "formula": "C6H3", "face": "D0₂₃-ZrAl₃(110)", "about": "Part of a network of reactions for the thermal atomic layer deposition of ZrAl3 on itself. The slab was cut from the crystal at rev-vdW-DF2's lattice (a = 4.007, c = 17.296 Å), and is 8.6 Å thick, with its lowest 57% of atoms held and Al outermost. In rev-vdW-DF2 it had the lowest surface energy of 26 endings of 5 low-index faces that aren't polar, each in its smallest cell, at chemical potentials midway between those of the film's equilibria with its two neighbouring solids. In rev-vdW-DF2's tests of this slab with Cl, CO and an adatom, a finer k-mesh than the energies' moved an energy of adsorption by up to 0.03 eV (1.9%), a wider cell (where the site was the same) by 0.01 eV (0.7%), and more held layers by 0.05 eV (3.6%), where the percentages are of those energies' mean size. The film is taken to be this form of the crystal, though it may grow in another, or be amorphous.", "method": "Plane-wave PAW DFT. rev-vdW-DF2 made the structures and vibrations, from starts that learned potentials proposed, and r²SCAN+rVV10, optB88-vdW and RPBE are single points on those structures. optB88-vdW is close kin to rev-vdW-DF2, so their agreement shows little, and RPBE has no dispersion, so it binds large fragments too weakly. A star marks what is adsorbed. Each fragment is alone in its cell on a clean face, where a film that grows is crowded and rough. Energies are electronic, with no zero-point energy unless they say so. The slab is Al66Zr18, with its lowest 48 atoms held, in a cell of 1.47 nm² by 25 Å, with a dipole correction. Its k-mesh is 2×2 shifted for structures and 3×3 shifted for energies, which are extrapolated from a Gaussian smearing of 0.2 eV. Each energy had a search for lower electronic states. rev-vdW-DF2's also tested for a magnet, and the other methods have spin only where it found one. Free molecules and solids were relaxed in rev-vdW-DF2 too, in cells and meshes of their own, and each method has one cutoff for them and the slab. Atoms count as bonded within 1.22 times the sum of their covalent radii plus 0.1 Å, and hollows of different stacking aren't told apart. Wavenumbers are with the slab held still, so by the reduced mass the stretch of a bond to one of its atoms is too low, by up to about half where that atom is much the lighter.", "search": "The learned potential PET-MAD relaxed 112 starts, which were made by docking it at random sites. It then tried 96 changes to the lowest. Another learned potential relaxed 144 more starts. DFT relaxed 2 of the proposed structures.", "known_errors": ["Against 9 binding energies of H, O and small molecules on Ru, Rh and Ir, derived from measurements, the mean absolute error was 0.33 eV (29% of the mean size) in rev-vdW-DF2, 0.49 (43%) in r²SCAN+rVV10, 0.33 (29%) in optB88-vdW and 0.29 (25%) in RPBE. In rev-vdW-DF2, all of them were too strong. RPBE's error is mostly that of NH₃ and two alkanes, which it binds too weakly or not at all. In rev-vdW-DF2, 7 differences between them of over 0.2 eV (0.61 on average) were 25% off, and 100% had the right sign. So rev-vdW-DF2 missed our pass mark (0.2 eV and 25%, with differences under 50% off and 85% right in sign). Trends between faces are barely tested. No measured case had a halogen, a precursor or a large ligand, or was on Mo or a compound.", "A random 75 early fragments were searched again, about three times as hard and from another seed. In rev-vdW-DF2 that found a state over 0.1 eV lower (3% of a mean formation energy) in 6 of them, by at most 0.8 eV. The larger ones among them had had about 50 to 65 starts on PET-MAD, where later ones have 112."], "first_starts_that_became_something_else_on_PET-MAD": {"cyclo[C(C)CHCCHCH]*": 3, "cyclo[C(CH)CCCHCH]*": 1, "cyclo[CCCH(CCH)CH]*": 1}, "formation_energy_eV": {"reaction": "6 CH4(g) → CHCCHCHCC* + 10.5 H2(g)", "rev-vdW-DF2": 7.71, "r²SCAN+rVV10": 8.78, "optB88-vdW": 7.63, "RPBE": 9.55, "range": "1.92 eV, 23% of their mean size (1.15 eV without RPBE)", "signs": "agree"}, "in_rev-vdW-DF2": {"bonded": "C to 2 Al and 1 Zr (×3); C to 1 Al (×2); C to 1 Al and 1 Zr", "bonds_to_the_slab_Å": {"C1–Al(s)": [2.0, 2.02], "C1–Zr(s)": [2.38], "C2–Al(s)": [2.23, 2.55], "C2–Zr(s)": [2.4], "C3–Al(s)": [2.21], "C5–Al(s)": [2.2], "C7–Al(s)": [2.08], "C7–Zr(s)": [2.46], "C8–Al(s)": [2.03, 2.52], "C8–Zr(s)": [2.5]}, "own_bonds_Å": {"C1–C2": 1.43, "C2–C3": 1.44, "C3–H4": 1.1, "C3–C5": 1.45, "C5–H6": 1.1, "C5–C7": 1.45, "C7–C8": 1.46, "C8–H9": 1.11}, "bader_charge_e": -4.66, "bader_charges_e": {"C1": -1.56, "C2": -0.74, "C3": -0.27, "H4": 0.05, "C5": -0.3, "H6": 0.04, "C7": -0.8, "C8": -1.05, "H9": -0.02}, "work_function_eV": {"clean": 4.21, "with_it": 4.19}, "d_band_centre_of_the_bonded_atoms_when_clean_eV": 1.24, "largest_move_of_a_slab_atom_Å": 0.31, "wavenumbers_cm-1": "185 236 242 286 326 334 390 405 428 478 524 558 686 721 766 828 886 999 1086 1096 1166 1223 1307 1342 2803 3004 3023", "poses_and_their_eV_above_it_on_the_structures_mesh": [["C to 2 Al and 1 Zr (×3); C to 1 Al (×2); C to 1 Al and 1 Zr", 0.0], ["C to 2 Al; C to 1 Al; C to 2 Al and 1 Zr (×2)", 0.45]], "structure_Å": "C1 0.00 0.00 0.63; C2 -0.94 1.04 0.86; C3 -2.05 1.08 1.77; H4 -2.13 0.32 2.56; C5 -3.06 2.12 1.77; H6 -3.84 2.05 2.54; C7 -3.00 3.28 0.91; C8 -4.05 4.28 0.86; H9 -4.85 4.11 1.63; Zr(s) -0.78 0.69 -1.51; Al(s) 1.84 0.21 -0.13; Al(s) -0.25 -1.89 -0.05; Al(s) -1.08 3.15 0.12; Al(s) -3.33 0.85 -0.01; Zr(s) -3.65 3.46 -1.46; Al(s) -6.25 3.96 -0.32; Al(s) -4.08 6.07 -0.10"}, "run_times": ["a search for a fragment's poses with the learned potential PET-MAD (93 atoms): 609 s on 16 vCPUs (AMD EPYC).", "relaxations with a learned potential, and not DFT (93 atoms): 21 s on one shared H100.", "rev-vdW-DF2 relaxation of a slab, 3 runs (84 to 93 atoms): 34 to 76 s each on 16 vCPUs (AMD EPYC, Intel Xeon).", "rev-vdW-DF2 single point on a slab, with a search for lower electronic states, 3 runs (84 to 93 atoms): 63 to 507 s each on 16 vCPUs (AMD EPYC, Intel Xeon).", "r²SCAN+rVV10 single point on a slab, with a search for lower electronic states, 2 runs (84 to 93 atoms): 99 to 159 s each on 16 vCPUs (AMD EPYC).", "optB88-vdW single point on a slab, with a search for lower electronic states, 2 runs (84 to 93 atoms): 37 to 56 s each on 16 vCPUs (AMD EPYC).", "RPBE single point on a slab, with a search for lower electronic states, 2 runs (84 to 93 atoms): 31 to 45 s each on 16 vCPUs (AMD EPYC).", "rev-vdW-DF2 force constants of an adsorbate by finite differences in the DFT code, 2 runs (93 atoms): 508 to 783 s each on 16 vCPUs (AMD EPYC, Intel Xeon)."]}